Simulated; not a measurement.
{"formula": "SrAl2As2O7", "space_group": "R32", "property": "orbital make-up of the electronic states", "method": {"name": "r²SCAN, with Löwdin's projections of the states", "program": "our DFT code", "known_error": "In our tests on 61 crystals, our DFT code and VASP agreed within 0.05 eV on a centre and 1 point on a share nine times in ten, but another choice of orbitals often changes a share by 10 to 60% of itself, and typically moves a centre by 0.1 eV, or by 0.3 for an early metal's d and 0.7 for a metal's p."}, "notes": ["Our DFT code projects the states on free atoms' orbitals, made orthogonal by Löwdin's method, and our own script averages over energy, so counts and shares are approximate.", "A shell's centre is the mean energy of the middle 80% of its filled states, over all its element's atoms, and its marks are the means around their 10% and 90% points. Its count includes its share of the bonds, so a formally empty shell has one too.", "What a shell has below the lowest energy that is counted, as in the 2s bands of N, O and F, is left out, so its count can be short.", "Energies are from the valence-band top, and states are counted down to −12 eV, or −17 for As 4s. A shell may have gaps between its marks, so its centre is a mean and needn't be a level. Weight in a distant band can pull a mark far out, and the centre too.", "The shares of the highest filled and the lowest empty state are means over any states that are degenerate with them. Those within 0.3 eV can differ, since a flatter band nearby can outweigh that state.", "The rest of the states lies in shells that aren't named, such as most elements' outer s, or in no orbital, as between the atoms. Most metals' empty p shells aren't projected on, so their neighbours' counts and shares take in part of that weight.", "The empty d shell of Sr is projected on for the shares, and not for the counts.", "The d shell of Sr is wide enough to take in part of the neighbours' states, so its weight in the filled states can be too high.", "The remaining notes are on the crystal's structure and ground state.", "The gap in r²SCAN is typically 20 to 30% too narrow, by our tests."], "values": {"filled_shells": {"Al 3p": {"electrons_per_atom": 0.7, "centre_eV": -3.57, "lower_mark_eV": -6.1, "upper_mark_eV": -1.3}, "As 4s": {"electrons_per_atom": 1.3, "centre_eV": -6.56, "lower_mark_eV": -9.2, "upper_mark_eV": -0.1}, "As 4p": {"electrons_per_atom": 1.7, "centre_eV": -3.55, "lower_mark_eV": -5.4, "upper_mark_eV": -0.1}, "O 2p": {"electrons_per_atom": 5.1, "centre_eV": -2.81, "lower_mark_eV": -5.8, "upper_mark_eV": -0.7}}, "shares_within_0.3_eV_of_the_valence_band_top_percent": {"O 2p": 59, "As 4p": 20, "As 4s": 16, "Sr 4d": 2, "Al 3p": 1, "the rest": 2}, "shares_within_0.3_eV_of_the_conduction_band_bottom_percent": {"As 4p": 50, "O 2p": 16, "Sr 4d": 10, "Al 3p": 4, "As 4s": 1, "the rest": 20}, "shares_of_the_highest_filled_state_percent": {"O 2p": 55, "As 4s": 22, "As 4p": 20, "Al 3p": 2, "the rest": 2}, "shares_of_the_lowest_empty_state_percent": {"As 4p": 51, "O 2p": 15, "Sr 4d": 10, "Al 3p": 5, "the rest": 19}}, "structure": {"cell": {"a": 5.2, "c": 23.623}, "sites": [["Sr", "3a", 0, 0, 0], ["Al", "6c", 0, 0, 0.4283], ["As", "6c", 0, 0, 0.2284], ["O", "3b", 0, 0, 0.5], ["O", "18f", 0.0123, 0.4052, 0.9334]], "relaxed_in": "r²SCAN", "starting_structure": "a calculated one from the Open Quantum Materials Database"}, "ground_state": {"method": "r²SCAN", "program": "our DFT code", "energy_above_hull_meV_per_atom": 1, "magnetic_order": "none"}, "run_times": {"this_property": ["Our DFT code, r²SCAN single point with density of states, 2 runs (12 atoms, 6×6×6 k-mesh, 13×13×13 k-mesh for the density of states): 23 to 31 s each on 16 vCPUs (AMD EPYC).", "Of these, the runs added for the analysis of the shells (methods run: r²SCAN) used 8.3 vCPU-minutes.", "Of these, the runs added for the analysis of the band edges (methods run: r²SCAN) used 6.1 vCPU-minutes.", "A calculation may also rest on runs that weren't added for it."]}}